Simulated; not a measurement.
{"formula": "Ge2SbS3", "space_group": "P2_1/m", "property": "surface energy and work function", "of": {"face": "(1 0 0)", "termination": "S, with Ge at 0.96 Å beneath it as cut"}, "method": {"name": "r²SCAN+rVV10 on a slab", "program": "dft", "known_error": "In our r²SCAN tests, work functions were 0.2 eV too low on average and up to 0.7 (37 faces of 16 crystals), and five elements' mean surface energies within 21% of measurement; compounds' are untested."}, "notes": ["The surface stress is rough: in our test on one face of a metal, it went from 0.8 to 1.9 N/m with the mesh and the thickness.", "Layers, chains or molecules can stay where the learned potential left them, with forces under the limit, so the outer atoms' moves are unsure.", "The cut breaks 5.3 Ge–S (2.61 Å) bonds per nm², for the two new faces together.", "The slab is bare and stoichiometric. A learned potential (PET-OMat) chose its cut and starting positions, from which r²SCAN+rVV10 relaxed it. A reconstruction may have been missed, and no other thickness was tried.", "The values leave out spin–orbit coupling."], "structure": {"cell": {"a": 7.527, "b": 3.557, "c": 10.541, "beta": 89.38}, "sites": [["Ge", "2e", 0.0119, 0.25, 0.3651], ["Ge", "2e", 0.3509, 0.25, 0.0454], ["Sb", "2e", 0.2534, 0.25, 0.7843], ["S", "2e", 0.522, 0.25, 0.2599], ["S", "2e", 0.8292, 0.25, 0.8974], ["S", "2e", 0.8137, 0.25, 0.5449]], "relaxed_in": "r²SCAN+rVV10", "starting_structure": "a calculated one from the Alexandria database", "slab": {"atoms": 24, "thickness_A": 15.1, "surface_cell": {"a": 3.56, "b": 10.54, "gamma": 90.0}}}, "values": {"surface_energy_J_per_m2": 0.3, "work_function_eV": 5.22, "tensile_surface_stress_averaged_over_directions_N_per_m": 0.6, "outer_atoms_move_out_from_slab_middle_A": {"S": 0.02}}, "ground_state": {"method": "r²SCAN+rVV10", "program": "dft", "energy_above_hull_meV_per_atom": 120, "magnetic_order": "none"}, "notes_on_the_results": {"notes": ["Another cut of this face gives 0.25 J/m², as the mean of its two sides."]}, "run_times": {"this_property": ["The learned potential PET-OMat, first guess at the structure, which DFT may not use (12 atoms): 15 s on 4 vCPUs (AMD EPYC).", "The learned potential PET-OMat, screening and relaxations of candidate slabs, 3 runs (at most 112 atoms): from 44 s (1 face) to 4.7 min (13 faces) on 16 vCPUs (AMD EPYC), summing to 6.4 min.", "r²SCAN+rVV10 relaxation in a fixed cell, 4 runs (cell with vacuum): from 32 s (12 atoms, 55 k-points, 5 steps) to 2.0 min (24 atoms, 44 k-points, 8 steps) on 16 vCPUs (Intel Xeon), summing to 4.5 min.", "r²SCAN+rVV10 single point, 7 runs: from 14 s (12 atoms, 864 k-points) to 64 s (24 atoms, 96 k-points, cell with vacuum) on 16 vCPUs, summing to 3.9 min.", "Together these used 3.9 vCPU-hours.", "These runs were for 4 cuts of its faces together."]}}